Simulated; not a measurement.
{"formula": "NpVF6", "space_group": "Fm-3m", "property": "magnetic ground state among collinear orders", "method": {"name": "r²SCAN+U (U = 1 eV on V)", "program": "dft", "known_error": "On oxides and halides with a U in our tests, it told rightly whether a magnet has a net moment or is an antiferromagnet in 158 of 184, missed measured ordered moments by 0.3 μB on average, and gave an order to 10 of 11 that really have none."}, "notes": ["The moments are spins alone, and a site's is that within a sphere whose radius is about 0.4 of its atom's shortest bond.", "The values with spin–orbit coupling rest on a further run, with no atom moved and the spins started along c. All the others leave it out. A small change in an actinide's spin doesn't show that the coupling matters little.", "A partly filled 5f shell has several states in r²SCAN, and a calculation can end in one that is up to 0.1 eV per atom above the lowest, with another gap and another ranking of the magnetic orders.", "The moments on neptunium are the spins alone, without the orbital moment, which opposes the spin and is usually as large or larger. The real moments on neptunium, and their order, may be quite different, or they may vanish.", "r²SCAN puts the filled 5f levels of neptunium too high and the empty ones too low, so the real gap may be much wider than r²SCAN's, as it was by 1.5 to 2 eV in our tests of three dioxides."], "caution": "Some of these results are doubtful; see the notes after them.", "structure": {"cell": {"a": 8.472}, "sites": [["Np", "4a", 0, 0, 0], ["V", "4b", 0.5, 0.5, 0.5], ["F", "24e", 0.2583, 0, 0]], "relaxed_in": "r²SCAN+U (U = 1 eV on V)", "starting_structure": "a calculated one from the Alexandria database"}, "values": {"magnetic_order": "ferromagnetic", "kind_of_order_is_decided_in_this_method": true, "net_moment_μB_per_formula_unit": 6.0, "magnetisation_T": 0.46, "site_moments_μB": {"Np": 2.72, "V": 2.16}, "with_spin_orbit": {"sizes_of_spin_moments_μB": {"Np": 2.57, "V": 2.17}, "net_spin_moment_μB_per_formula_unit": 5.86}, "without_it_on_the_same_k_points": {"sizes_of_spin_moments_μB": {"Np": 2.72, "V": 2.16}, "net_spin_moment_μB_per_formula_unit": 6.0}, "list_of_orders": [{"order": "parallel spins", "energy_meV_per_magnetic_atom": 0}, {"order": "spins opposed in 1/3 of the Np–V pairs at 4.24 Å and 2/3 of the Np–Np pairs at 5.99 Å", "energy_meV_per_magnetic_atom": 4.6}, {"order": "spins opposed in 1/4 of the Np–V pairs at 4.24 Å and half of the Np–Np pairs at 5.99 Å", "energy_meV_per_magnetic_atom": 6.1}, {"order": "Np opposed to V (spins opposed in all of the Np–V pairs at 4.24 Å and none of the Np–Np pairs at 5.99 Å)", "energy_meV_per_magnetic_atom": 24}]}, "ground_state": {"method": "r²SCAN+U", "program": "dft", "energy_above_hull_meV_per_atom": 108}, "notes_on_the_results": {"notes": ["By their coarse meshes of k-points, the list's energies can be several meV off.", "The pairs that F bridges at over 140° are Np–F–V at 4.24 Å (180°).", "This is the lowest state found from eight collinear starts. The list's distances and energies, per Np or V atom, are from rougher runs with fewer k-points, on the structure relaxed from parallel spins. With the two compared states relaxed and with the full k-points, the best other state lies 4.0 meV per Np or V atom higher. The list leaves out further states, from +7.6 up. In the list, the state at +24 is a metal.", "The electrons with a U may settle in several states, and this is the lowest that a search found in this cell."]}}